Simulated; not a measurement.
{"formula": "Sr2TiPd3As4", "space_group": "P-4m2", "property": "electric field gradients and quadrupole couplings", "method": {"name": "r²SCAN", "program": "dft", "known_error": "In our tests on 74 crystals, none a known magnet or with a U, 83 quadrupole couplings lay typically 10% from the measured ones, but small ones can be far off, and in four salts with nearly degenerate d orbitals Fe's Mössbauer splittings were mostly 1.6 to 3 times too large."}, "notes": ["The gradients are for atoms at rest. Vzz is the tensor's principal value of largest size. A coupling is the size of eQVzz/h, for the isotope's tabulated quadrupole moment Q (Stone, IAEA, INDC(NDS)-0833, 2021). A site's number counts its element's sites in the structure's order.", "The gradients are those of the magnetic state, whose order, uneven filling of the orbitals or slight distortion can give a site a gradient or an asymmetry that the structure's symmetry forbids. Where it makes a site's atoms differ, the largest is given. An NQR line leaves out the hyperfine field of that order, which would split it."], "caution": "Some of these results are doubtful; see the notes after them.", "structure": {"cell": {"a": 4.37, "c": 10.604}, "sites": [["Sr", "2g", 0, 0.5, 0.2653], ["Ti", "1a", 0, 0, 0], ["Pd", "1b", 0.5, 0.5, 0], ["Pd", "2g", 0, 0.5, 0.6223], ["As", "1c", 0.5, 0.5, 0.5], ["As", "1d", 0, 0, 0.5], ["As", "2g", 0, 0.5, 0.8681]], "relaxed_in": "r²SCAN", "starting_structure": "a calculated one from the Alexandria database"}, "values": {"sites": {"Sr": {"Vzz_1e21_V_per_m2": 0.76, "asymmetry": 0.01, "isotope": "87Sr", "quadrupole_coupling_size_MHz": 5.59, "highest_NQR_line_MHz": 0.932}, "Ti": {"Vzz_1e21_V_per_m2": 1.91, "asymmetry": 0.0, "isotope": "49Ti", "quadrupole_coupling_size_MHz": 11.4, "highest_NQR_line_MHz": 2.44}, "Pd1": {"Vzz_1e21_V_per_m2": null}, "Pd2": {"Vzz_1e21_V_per_m2": null}, "As1": {"Vzz_1e21_V_per_m2": -14.3, "asymmetry": 0.0, "Vzz_axis": "along c", "isotope": "75As", "quadrupole_coupling_size_MHz": 107, "highest_NQR_line_MHz": 53.7}, "As2": {"Vzz_1e21_V_per_m2": -16.5, "asymmetry": 0.0, "Vzz_axis": "along c", "isotope": "75As", "quadrupole_coupling_size_MHz": 124, "highest_NQR_line_MHz": 62.1}, "As3": {"Vzz_1e21_V_per_m2": -8.22, "asymmetry": 0.84, "Vzz_axis": "at right angles to c", "isotope": "75As", "quadrupole_coupling_size_MHz": 61.8, "highest_NQR_line_MHz": 34.3}}}, "ground_state": {"method": "r²SCAN", "program": "dft", "energy_above_hull_meV_per_atom": 57, "magnetic_order": "antiferromagnetic", "kind_of_order_is_decided_in_this_method": false}, "notes_on_the_results": {"notes": ["In 10²¹ V/m², Vzz comes out as +3.21 (asymmetry 0.00) at Pd1 and −3.46 (asymmetry 0.06) at Pd2. That isn't given as a value, since it's what is left of large parts that cancel, on which our codes have disagreed.", "By Löwdin's projections, As1's p orbital along the axis of Vzz holds 1.33 electrons, and the two across it 1.09 each on average; As2's p orbital along the axis of Vzz holds 1.34 electrons, and the two across it 1.08 each on average; As3's p orbital along the axis of Vzz holds 1.34 electrons, and the two across it 1.28 each on average. These counts move charge from anions to cations, so they compare only between sites with like neighbours, and to about 0.03 electron. In our tests such counts followed large changes of a gradient, but not always those of about 10%.", "At Sr and Ti, a coarser mesh of k-points may change the gradient by up to a quarter, or by 0.04 × 10²¹ V/m² where it is small.", "Where the asymmetry is near 1, Vzz's sign and axis say little.", "The remaining notes are on the crystal's structure and ground state.", "The magnetic order is undecided, since the lowest states are too close to rank with confidence. DFT often gives a metal weak moments that the real one lacks, so this one's may not be real."]}, "run_times": {"this_property": ["r²SCAN single point with electric field gradients, 2 runs (20 atoms, spin-polarised): 69 s (256 k-points) and 92 s (484 k-points) on 16 vCPUs (AMD EPYC).", "r²SCAN single point (20 atoms, 256 k-points, spin-polarised): 82 s on 16 vCPUs (AMD EPYC).", "Together these used 65 vCPU-minutes."]}}